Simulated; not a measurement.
{"formula": "CaAg2In", "space_group": "Fm-3m", "property": "relaxed structure and formation energy", "method": {"name": "r²SCAN", "program": "dft", "known_error": "On alloys and other crystals with few anions or none in our tests, it missed measured formation enthalpies by 0.05 eV per atom and volumes by 1.5% on average. Its competing phases and elements may have used any of our builds. Put on one zero, their energies agreed within 0.13 meV per atom in nine of ten, but about one magnetic run in fifty ended in another state."}, "notes": ["A learned potential took the relaxation's first steps, and DFT finished it. No distortion of lower symmetry was looked for, except any that an order of spins or orbitals brings, so the crystal may be unstable against one.", "The hull is built from a list of measured and predicted phases of these elements, in the same method. Most of those were relaxed by a learned potential and then loosely by DFT, which in a few left the potential's cell as it was.", "In our tests the cohesive energies of 22 transition metals missed by 0.4 eV per atom on average, and a compound carries its elements' errors in proportion.", "The states at the Fermi level are averaged over about 0.1 eV.", "The formation energy is relative to fcc Ca, fcc Ag and tetragonal In.", "Our list of phases has no other structure of this formula, so none was compared.", "The relaxed crystal is itself among the listed phases, one from the Materials Project."], "structure": {"cell": {"a": 7.003}, "sites": [["Ca", "4a", 0, 0, 0], ["Ag", "8c", 0.25, 0.25, 0.25], ["In", "4b", 0.5, 0.5, 0.5]], "relaxed_in": "r²SCAN", "before_relaxation": {"source": "a calculated one from the Alexandria database", "space_group": "Fm-3m", "cell": {"a": 7.074}, "sites": [["Ca", "4a", 0, 0, 0], ["Ag", "8c", 0.25, 0.25, 0.25], ["In", "4b", 0.5, 0.5, 0.5]]}}, "values": {"formation_energy_eV_per_atom": -0.315, "energy_above_hull_meV_per_atom": 31, "cohesive_energy_eV_per_atom": 2.87, "band_gap_eV": 0.0, "states_at_fermi_level_per_eV_per_atom": 0.41, "unenhanced_sommerfeld_coefficient_mJ_per_K2_per_mol_of_atoms": 0.96, "density_g_per_cm3": 7.17, "volume_Å3_per_atom": 21.47, "magnetic_order": "none", "dimensions_of_bonding": 3, "is_polar": false, "nearest_neighbours_Å": {"Ag–In": 3.03, "Ca–Ag": 3.03}, "neighbours": {"Ca": "8 Ag at 3.03 Å and 6 In at 3.50 Å", "Ag": "4 In at 3.03 Å, 4 Ca at 3.03 Å and 6 Ag at 3.50 Å", "In": "8 Ag at 3.03 Å and 6 Ca at 3.50 Å"}, "lowest_mixture_of_other_formulas": [{"formula": "Ca2Ag7", "space_group": "Cmcm", "share_of_atoms": 0.562, "formation_energy_eV_per_atom": -0.218, "structure_is_from": "the Materials Project"}, {"formula": "CaIn2", "space_group": "P6_3/mmc", "share_of_atoms": 0.375, "formation_energy_eV_per_atom": -0.594, "structure_is_from": "the Materials Project"}, {"formula": "Ag", "share_of_atoms": 0.062}], "energy_above_that_mixture_meV_per_atom": 31}, "notes_on_the_results": {"notes": ["No lower state came from starting with parallel or opposed spins."]}, "run_times": {"relaxation_and_ground_state": ["The learned potential PET-MAD, first guess at the structure, which DFT may not use (4 atoms): 11 s on 4 vCPUs (AMD EPYC).", "r²SCAN single point, 9 runs: from 4 s (4 atoms, 7×7×7 k-mesh, light settings) to 17 s (8 atoms, 256 k-points, spin-polarised, light settings) on 4 vCPUs (AMD EPYC), summing to 66 s.", "r²SCAN relaxation, 2 runs (4 atoms, 4 steps): 7 s (432 k-points) and 12 s (14×14×14 k-mesh) on 4 vCPUs (AMD EPYC).", "r²SCAN single point with band energies (4 atoms, 8×8×8 k-mesh, bands at 96 k-points): 9 s on 4 vCPUs (AMD EPYC).", "Together these used 7.0 vCPU-minutes."]}}